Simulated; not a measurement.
{"formula": "TaWIr2", "space_group": "P4/mmm", "property": "Mössbauer parameters", "of": {"nucleus": "193Ir"}, "method": {"name": "r²SCAN", "program": "dft", "known_error": "These runs use's own PAW data, which differ from the ground state's."}, "notes": ["Spin–orbit coupling is left out, which can move the gradients at and beside Ta, W and Ir. In our tests it moved some heavy elements' by next to nothing, and Bi's in Bi₂Se₃ by over half."], "structure": {"cell": {"a": 3.969, "c": 3.892}, "sites": [["Ta", "1a", 0, 0, 0], ["W", "1c", 0.5, 0.5, 0], ["Ir", "2e", 0, 0.5, 0.5]], "relaxed_in": "r²SCAN", "starting_structure": "a calculated one from the Alexandria database"}, "values": {"sites": {"Ir": {"isomer_shift_mm_per_s": 0.84, "quadrupole_splitting_mm_per_s": -0.37, "Vzz_1e21_V_per_m2": -2.29, "asymmetry": 0.56, "Vzz_axis": "along c"}}}, "ground_state": {"method": "r²SCAN", "program": "dft", "energy_above_hull_meV_per_atom": 67, "magnetic_order": "none"}, "notes_on_the_results": {"notes": ["The parameters are for atoms at rest. Velocities are for the γ ray of 73 keV. The splitting has the sign of eQVzz, for the ground level's tabulated quadrupole moment Q of +751 mb (Stone, IAEA, INDC(NDS)-0833, 2021).", "By Löwdin's projections in the DFT code, Ir's d orbitals hold 7.89 electrons, and dxy + dx²−y² − (dxz + dyz)/2 − dz² is +0.02, with z along the axis of Vzz. These counts move charge from anions to cations, so they compare only between sites with like neighbours, and to about 0.03 electron. A positive imbalance makes Vzz more positive, but uneven p orbitals, which aren't counted, often outweigh it.", "The isomer shift is against Ir metal, from the density at the nucleus by a straight line that is fitted to the measured shifts of 7 sites. So few sites make the known error itself unsure, and five of them are complex ions, which we calculated in salts of our own choice."]}, "run_times": {"this_property": ["r²SCAN single point with electric field gradients (4 atoms, 15,680 k-points): 80 s on 4 vCPUs (Intel Xeon).", "r²SCAN single point with electric field gradients on a coarser k-mesh as a check (4 atoms, 6,300 k-points): 78 s on 4 vCPUs (Intel Xeon).", "r²SCAN single point (4 atoms, 3,528 k-points): 14 s on 4 vCPUs (Intel Xeon).", "Together these used 11 vCPU-minutes."]}}